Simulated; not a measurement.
{"formula": "Y4PdIn3", "space_group": "P4/mmm", "property": "magnetic ground state among collinear orders", "method": {"name": "r²SCAN", "program": "dft", "known_error": "On metals with no moment on V to Ni or in an f shell in our tests, it told rightly whether a magnet has a net moment or is an antiferromagnet in 4 of 7, gave moments to 7 of 18 that have no magnetic order, and made weak magnets' moments several times too large. Its competing phases and elements may have used any of our builds. Put on one zero, their energies agreed within 0.13 meV per atom in nine of ten, but about one magnetic run in fifty ended in another state."}, "notes": ["The moments are spins alone, and a site's is that within a sphere whose radius is about 0.4 of its atom's shortest bond.", "A label such as Y2 counts that element's sites, in the structure's order."], "caution": "Some of these results are doubtful; see the notes after them.", "structure": {"cell": {"a": 3.528, "c": 16.231}, "sites": [["Y", "2g", 0, 0, 0.1055], ["Y", "2g", 0, 0, 0.368], ["Pd", "1c", 0.5, 0.5, 0], ["In", "1d", 0.5, 0.5, 0.5], ["In", "2h", 0.5, 0.5, 0.2378]], "relaxed_in": "r²SCAN", "starting_structure": "a calculated one from the Alexandria database"}, "values": {"magnetic_order": "antiferromagnetic", "kind_of_order_is_decided_in_this_method": false, "net_moment_μB_per_formula_unit": 0.0, "site_moments_μB": {"Y2": [0.14, -0.14]}, "list_of_orders": [{"order": "spins opposed in all of the Y2–Y2 pairs at 4.28 Å and none at 11.95 Å", "energy_meV_per_magnetic_atom": -0.3}, {"order": "parallel spins", "energy_meV_per_magnetic_atom": 0}, {"order": "the ground state's order (spins opposed in all of the Y2–Y2 pairs at 4.28 Å and all at 11.95 Å)", "energy_meV_per_magnetic_atom": 0.3}, {"order": "no moments", "energy_meV_per_magnetic_atom": 7.0}]}, "ground_state": {"method": "r²SCAN", "program": "dft", "energy_above_hull_meV_per_atom": 51}, "notes_on_the_results": {"notes": ["By their coarse meshes of k-points, the list's energies can be several meV off.", "The magnetic order is undecided, since the lowest states are too close to rank with confidence. The values are for one of them. Spins are parallel out to 3.53 Å, and opposed in all of the Y2–Y2 pairs at 4.28 Å and in none at 4.99 Å. The spins form alternating (001) layers, 4.3 to 11.9 Å apart. Only some starts reach its moments, and DFT often gives such a metal moments that the real one lacks, so this one's may not be real.", "No state is clearly lower than this one, of those found from 13 collinear starts. The list's distances and energies, per magnetic atom, are from rougher runs with fewer k-points, on the structure relaxed from parallel spins. With the full k-points, and relaxed only where that promised a gain, this state lies 0.9 meV per magnetic atom below parallel spins. Relaxing this order promised next to no gain, so its structure is the one to which the parallel start relaxed. The atoms that count as magnetic here are half of the Y."]}}